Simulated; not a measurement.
{"formula": "Na3Eu3GaSb4", "space_group": "P6_3mc", "property": "Mössbauer parameters", "of": {"nucleus": "121Sb"}, "method": {"name": "r²SCAN+rVV10", "program": "dft", "known_error": "In our tests its isomer shifts missed 16 measured ones by 0.5 mm/s on average, and its quadrupole couplings missed 83 measured ones of various elements, three of them Sb's, by 10% in the median."}, "notes": ["The parameters are for atoms at rest. Velocities are for the γ ray of 37.13 keV. The coupling is eQVzz, for the ground level's tabulated quadrupole moment Q of −543 mb (Stone, IAEA, INDC(NDS)-0833, 2021). A site's number counts its element's sites in the structure's order.", "The hyperfine field rests on the calculated magnetic order, leaves out its orbital and dipolar parts, and isn't given as a value. At Sb in Pd₂MnSb it was 15% too large (Phys. Rev. C 13, OSTI 7362589).", "The isomer shift is against InSb, from the density at the nucleus by a straight line that is fitted to the measured shifts of 16 sites. In our tests that line put InSb itself at +0.47 mm/s, and not at zero. How well it ranks similar crystals hasn't been tested.", "Spin–orbit coupling is left out, which can move the gradients at and beside Eu and Sb. In our tests it moved some heavy elements' by next to nothing, and Bi's in Bi₂Se₃ by over half.", "The gradients are those of the magnetic state, whose order, uneven filling of the orbitals or slight distortion can give a site a gradient or an asymmetry that the structure's symmetry forbids.", "The remaining notes are on the crystal's structure and ground state.", "r²SCAN can make the volume of a compound of divalent Eu 5% too small."], "caution": "The crystal's structure or ground state is in some doubt; see the notes after the results.", "values": {"sites": {"Sb1": {"isomer_shift_mm_per_s": 1.08, "quadrupole_coupling_mm_per_s": -6.38, "Vzz_1e21_V_per_m2": 14.6, "asymmetry": 0, "Vzz_axis": "along c (towards a neighbouring Ga)", "contact_hyperfine_field_T": null}, "Sb2": {"isomer_shift_mm_per_s": 1.14, "quadrupole_coupling_mm_per_s": -9.9, "Vzz_1e21_V_per_m2": 22.6, "asymmetry": 0.03, "Vzz_axis": "towards a neighbouring Ga", "contact_hyperfine_field_T": null}}, "mean_isomer_shift_mm_per_s": 1.13}, "structure": {"cell": {"a": 10.084, "c": 7.681}, "sites": [["Na", "6c", 0.1402, 0.8598, 0], ["Eu", "6c", 0.484, 0.516, 0.3184], ["Ga", "2b", "1/3", "2/3", 0.6887], ["Sb", "2b", "1/3", "2/3", 0.0516], ["Sb", "6c", 0.1869, 0.8131, 0.5887]], "relaxed_in": "r²SCAN+rVV10", "starting_structure": "a guess, made by putting other elements into another crystal's structure, and relaxing or resizing it with learned potentials"}, "ground_state": {"method": "r²SCAN+rVV10", "program": "dft", "energy_above_hull_meV_per_atom": 0, "magnetic_order": "ferromagnetic"}, "notes_on_the_results": {"notes": ["At Sb1 the calculation gives a contact hyperfine field of −17.2 T, counted as positive along the crystal's net spin moment.", "At Sb2 the calculation gives a contact hyperfine field of −11.0 T, counted as positive along the crystal's net spin moment.", "By Löwdin's projections, Sb1's valence shell holds 1.51 s and 3.94 p electrons, of which the p orbital along the axis of Vzz holds 1.14 electrons, and the two across it 1.40 each on average; Sb2's valence shell holds 1.53 s and 4.06 p electrons, of which the p orbital along the axis of Vzz holds 1.17 electrons, and the two across it 1.44 each on average. These counts move charge from anions to cations, so they compare only between sites with like neighbours, and to about 0.03 electron. In our tests such counts followed large changes of a gradient, but not always those of about 10%. In a few test crystals an s electron was worth about −19 mm/s of shift, and a p electron +1.", "The remaining notes are on the crystal's structure and ground state.", "r²SCAN puts europium's filled 4f states too high, which often closes a gap, and then makes its magnetic order unreliable. In that functional the crystal's electrons nearly fill whole bands, so the real one may well be a semiconductor.", "Spin–orbit coupling takes the ground state's density of states at the Fermi level from 0.10 to 0.47 per eV per atom.", "r²SCAN+rVV10 can choose the wrong magnetic order in a metal."]}, "run_times": {"this_property": ["r²SCAN+rVV10 single point with electric field gradients, 2 runs (22 atoms, spin-polarised): 4.1 min (175 k-points) and 5.8 min (441 k-points) on 16 vCPUs (Intel Xeon).", "r²SCAN+rVV10 single point (22 atoms, 175 k-points, spin-polarised): 3.5 min on 16 vCPUs (Intel Xeon).", "Together these used 3.6 vCPU-hours."]}}